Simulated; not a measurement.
{"formula": "Pd8Al2Sn", "space_group": "Immm", "property": "plasma frequency and Fermi velocity", "method": {"name": "r²SCAN", "program": "The DFT code and BoltzTraP2 26.3.1", "known_error": "In our tests on 28 metals, its plasma frequencies missed the measured ones by 13% in the median and were mostly too high, most of all in the magnets Fe and FeSn, at 1.7 and 2.6 times the measured."}, "notes": ["BoltzTraP2 interpolated the bands from 1513 irreducible k-points. The sums over the Fermi surface are at 300 K, without spin–orbit coupling. The plasma frequency is Drude's, unscreened. All electrons are taken to have one mean free path λ, which isn't calculated. Correlations that make electrons heavier are left out."], "values": {"plasma_frequency_eV": 5.11, "rms_fermi_velocity_1e5_m_per_s": 7.15, "resistivity_times_mean_free_path_1e-16_ohm_m2": 14.0, "lowest_plasma_frequency_eV": 4.8, "highest_plasma_frequency_eV": 5.49, "resistivity_times_mean_free_path_along_best_axis_1e-16_ohm_m2": 12.0, "resistivity_times_mean_free_path_along_worst_axis_1e-16_ohm_m2": 15.5}, "structure": {"cell": {"a": 4.077, "b": 6.897, "c": 12.068}, "sites": [["Pd", "4g", 0, 0.3057, 0], ["Pd", "4i", 0, 0, 0.1512], ["Pd", "8l", 0, 0.2202, 0.3373], ["Al", "4j", 0.5, 0, 0.3117], ["Sn", "2b", 0, 0.5, 0.5]], "relaxed_in": "r²SCAN", "starting_structure": "a calculated one from the Alexandria database"}, "ground_state": {"method": "r²SCAN", "program": "dft", "energy_above_hull_meV_per_atom": 45, "magnetic_order": "none"}, "notes_on_the_results": {"notes": ["The plasma frequency is 5.49 eV along b, 5.01 along a and 4.80 along c, with a root mean square of 5.11. On their own k-mesh, these sums have 0.30 states per eV and atom at the Fermi level.", "The resistivity times λ is 12.0 × 10⁻¹⁶ Ω m² along b, 15.0 along a and 15.5 along c, with a harmonic mean of 14.0."]}, "run_times": {"this_property": ["r²SCAN single point with band energies, 8 runs (11 atoms, 300 k-points): from 10 s (bands at 93 k-points) to 34 s (bands at 320 k-points) on 16 vCPUs, summing to 2.3 min.", "BoltzTraP2, band interpolation and Boltzmann transport, 4 runs (11 atoms, 6 bands): from 7 s (93 irreducible k-points) to 15 s (1,513 irreducible k-points) on 4 vCPUs (AMD EPYC), summing to 37 s.", "Together these used 40 vCPU-minutes."]}}